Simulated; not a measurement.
{"material": "WIr₃ on SiGe(001)", "family": "metallic compounds on silicon and germanium", "design": {"semiconductor": "SiGe", "face": "(001)", "contact": "WIr3"}, "name": "WIr₃ on SiGe(001)", "semiconductor": "SiGe", "semiconductor_face": "(001)", "contact": "WIr3", "contact_structure": "relaxed from COD 1538094", "contact_space_group": "P6_3/mmc", "spin": "none, so any magnetic order is left out", "terminating_element": null, "segregated_element": null, "method": "Periodic cells of alternating semiconductor and contact, each with two interfaces and its own orientation of the contact, which takes the strain. The learned potential PET-MAD chose each cell's endings and arrangement. Our DFT code then relaxed all but the semiconductor's middle in r²SCAN (PAW, 480 eV). A barrier joins r²SCAN's Fermi level to the bulk's HSE06 band edges through the electrostatic potential in that middle, with spin–orbit coupling in the valence edge. It and the interface energy are means of the cell's two interfaces. The interface energy is against the bulk semiconductor and the strained contact, whose strain energy is the learned potential's, at the chemical potentials given, which are in the middle of any range that is left free, and against the pure element for any added atoms. That with no reservoir has each cell at the potentials that favour it least, of those that the two crystals allow. A relaxation has settled once its forces are under 0.12 eV/Å and the next step promises under 0.03 eV, or once they are under 0.35 eV/Å and two steps have gained under 0.03 eV.", "check_against_measurements": {"summary": "This method failed its comparison with measurements on such contacts. Against published barriers of 12 compound contacts on Si and Ge, half of them sputtered nitrides and most with one reading, it was 0.30 eV off (root mean square). The difference between two contacts was 0.36 eV off, which is worse than the 0.26 eV of predicting none, and had the right sign in only 7 of 18 pairs that differ by 0.2 eV or more. Three of the nitrides, including the worst miss, had an amorphous layer at the interface, which the calculation lacks, but it fails without them too. SiGe and interface energies are unchecked. So these values are this method's, and aren't known to be a real contact's.", "properties": {}}, "notes": ["every interface is clean and at 0 K; the search lets the outer 3 to 4 Å of each crystal mix, which for a reactive metal can take up most or all of the contact, as that may be only 11 Å thick", "the search is short and can miss the lowest arrangement, and the barriers have no image lowering or band bending", "the k-mesh is shifted to leave out the zone's centre, so states at a band's very edge aren't sampled; a negative barrier means that the Fermi level lies in the band, and its size is rough", "VASP supplied the band edges' small steps from the k-mesh to the true extrema, and the spin–orbit shift", "SiGe is an ordered crystal, which stands for the alloy with equal parts"], "caution": "Some of these results are doubtful; see the notes after them.", "electron_barrier_eV": 0.89, "hole_barrier_eV": 0.14, "hse06_band_gap_eV": 1.03, "interface_energy_J_per_m2": 0.54, "interface_energy_with_no_reservoir_J_per_m2": 0.82, "values_are": "means over the cells", "cells_without_a_result": 0, "barrier_standard_error_eV": 0.08, "barrier_standard_error_is": "from the 0.14 eV by which such a contact's cells usually scatter", "chemical_potentials_against_the_elements_eV": {"Si": 0.01, "Ge": 0.01, "W": -0.74, "Ir": -0.24}, "cells": [{"contact_face": "(10-11)", "contact_strains_percent": [0.7, -0.3], "area_angstrom2": 107.6, "formula": "Ge56Ir86Si63W24", "electron_barrier_eV": 0.79, "hole_barrier_eV": 0.25, "interface_energy_J_per_m2": 0.73, "rough_electron_barriers_at_the_semiconductors_upper_and_lower_faces_from_the_field_in_its_middle_eV": [0.63, 0.95], "depth_of_the_deepest_atom_whose_bonding_differs_from_the_bulks_angstrom": 4.0, "k_mesh": [6, 2, 1], "largest_force_eV_per_angstrom": 0.095, "relaxation_settled": true, "thickest_mixed_layer_angstrom": 2.4, "contact_atoms": 110, "contact_atoms_over_3.6_angstrom_from_the_semiconductors": 65, "structure_from_the_learned_potential": {"lattice_angstrom": [[3.921, 3.921, 0.0], [-15.682, 11.762, 0.0], [-2.808, -1.026, 38.026]], "species": ["Ir", "Ir", "Ir", "Ir", "Ir", "Ir", "W", "W", "Ir", "Ir", "W", "Ir", "Ir", "Ir", "W", "W", "W", "Ir", "Ir", "Ir", "Ir", "Ir", "Ir", "Ir", "Si", "Si", "Ir", "Ir", "Ir", "Ir", "Si", "Si", "Si", "Ir", "Ir", "Si", "Ge", "Ge", "Ge", "Ir", "Ge", "Ge", "Ge", "Ge", "Si", "Si", "Si", "Si", "Si", "Si", "Si", "Ge", "Ge", "Ge", "Ge", "Ge", "Ge", "Ge", "Si", "Si", "Si", "Si", "Si", "Si", "Si", "Ge", "Ge", "Ge", "Ge", "Ge", "Ge", "Ge", "Si", "Si", "Si", "Si", "Si", "Si", "Si", "Ge", "Ge", "Ge", "Ge", "Ge", "Ge", "Ge", "Si", "Si", "Si", "Si", "Si", "Si", "Si", "Ge", "Ge", "Ge", "Ge", "Ge", "Ge", "Ge", "Si", "Si", "Si", "Si", "Si", "Si", "Si", "Ge", "Ge", "Ge", "Ge", "Ge", "Ge", "Ge", "Si", "Si", "Si", "Si", "Si", "Si", "Si", "Ge", "Ge", "Ge", "Ge", "Ge", "Ge", "Ge", "Si", "Si", "Si", "Si", "Si", "Si", "Si", "Ge", "Ge", "Ge", "Ge", "Ge", "Ge", "Ge", "Ir", "Si", "Si", "Si", "Si", "Si", "Si", "Si", "Si", "Ir", "Ir", "Ir", "Ir", "Ir", "Ir", "Ir", "Ir", "Ir", "Ir", "Ir", "Ir", "W", "W", "Ir", "W", "Ir", "Ir", "W", "W", "Ir", "Ir", "W", "Ir", "Ir", "Ir", "Ir", "Ir", "Ir", "Ir", "Ir", "Ir", "Ir", "Ir", "Ir", "Ir", "W", "W", "W", "Ir", "Ir", "Ir", "Ir", "Ir", "Ir", "W", "W", "W", "Ir", "Ir", "Ir", "Ir", "Ir", "Ir", "Ir", "Ir", "Ir", "Ir", "Ir", "Ir", "W", "W", "W", "Ir", "Ir", "Ir", "Ir", "Ir", "Ir", "W", "W", "W", "Ir", "Ir", "Ir", "Ir", "Ir", "Ir"], "cartesian_positions_angstrom": [[-10.49, 12.426, -16.065], [-12.448, 10.458, -16.064], [-5.858, 7.858, -16.058], [-1.336, 3.252, -16.059], [-7.83, 5.903, -16.056], [0.65, 5.24, -16.016], [-8.29, 8.29, -15.051], [-1.727, 5.65, -14.994], [-12.938, 12.91, -14.892], [-3.78, 3.782, -14.894], [-10.999, 14.92, -14.879], [-6.383, 10.314, -14.85], [-3.627, 7.661, -14.553], [-10.277, 10.198, -14.516], [-8.29, 12.117, -14.487], [0.91, 2.994, -14.462], [-5.533, 5.664, -14.466], [-1.129, 1.073, -14.424], [-12.716, 10.609, -13.395], [-1.492, 3.534, -13.378], [-10.719, 12.678, -13.364], [-8.032, 6.149, -13.33], [-5.991, 8.053, -13.302], [0.378, 5.598, -13.093], [-9.979, 7.847, -12.885], [-1.359, 7.296, -12.882], [-3.172, 5.646, -12.814], [-8.247, 9.586, -12.776], [-12.64, 14.605, -12.734], [-14.638, 12.63, -12.72], [-10.17, 10.764, -12.125], [-3.858, 7.826, -12.036], [0.618, 3.458, -11.996], [-8.191, 12.19, -11.889], [-5.72, 5.456, -11.85], [-12.472, 12.289, -11.701], [-7.417, 7.779, -11.336], [0.171, 6.145, -10.58], [-3.64, 4.772, -10.568], [-4.121, 9.606, -10.472], [0.159, 1.694, -10.42], [-11.878, 14.249, -10.35], [-11.772, 10.107, -10.313], [-7.86, 10.295, -10.264], [-6.081, 5.698, -9.269], [-1.87, 5.748, -9.164], [-1.865, 1.896, -9.112], [-9.88, 13.882, -9.04], [-5.843, 9.816, -8.995], [1.966, 2.016, -8.895], [-9.823, 9.882, -8.904], [-5.897, 7.728, -7.755], [-1.975, 7.737, -7.744], [-1.868, 3.862, -7.682], [-9.82, 11.877, -7.619], [-9.808, 7.856, -7.577], [1.936, 3.973, -7.579], [-13.708, 11.82, -7.546], [-7.856, 11.786, -6.23], [-3.936, 7.81, -6.313], [-7.807, 7.828, -6.259], [-0.005, 3.925, -6.209], [-3.907, 3.903, -6.318], [-11.749, 11.776, -6.209], [-0.012, 0.011, -6.218], [-11.762, 9.802, -4.852], [-7.841, 5.881, -4.852], [-7.841, 9.802, -4.852], [0.0, 5.881, -4.852], [-3.921, 5.881, -4.852], [-11.762, 13.722, -4.852], [0.0, 1.96, -4.852], [-5.881, 9.802, -3.465], [-1.96, 5.881, -3.465], [-5.881, 5.881, -3.465], [1.96, 1.96, -3.465], [-1.96, 1.96, -3.465], [-9.802, 9.802, -3.465], [-9.802, 13.722, -3.465], [-9.802, 7.841, -2.079], [-1.96, 7.841, -2.079], [-5.881, 7.841, -2.079], [1.96, 3.921, -2.079], [-1.96, 3.921, -2.079], [-9.802, 11.762, -2.079], [-13.722, 11.762, -2.079], [-3.921, 7.841, -0.693], [0.0, 3.921, -0.693], [-3.921, 3.921, -0.693], [-11.762, 11.762, -0.693], [0.0, 0.0, -0.693], [-7.841, 7.841, -0.693], [-7.841, 11.762, -0.693], [-7.841, 5.881, 0.693], [0.0, 5.881, 0.693], [-3.921, 5.881, 0.693], [-11.762, 13.722, 0.693], [0.0, 1.96, 0.693], [-7.841, 9.802, 0.693], [-11.762, 9.802, 0.693], [-1.96, 5.881, 2.079], [1.96, 1.96, 2.079], [-1.96, 1.96, 2.079], [-9.802, 9.802, 2.079], [-9.802, 13.722, 2.079], [-5.881, 5.881, 2.079], [-5.881, 9.802, 2.079], [-1.96, 7.841, 3.465], [1.96, 3.921, 3.465], [-1.96, 3.921, 3.465], [-9.802, 11.762, 3.465], [-13.722, 11.762, 3.465], [-5.881, 7.841, 3.465], [-9.802, 7.841, 3.465], [0.0, 3.921, 4.852], [-11.762, 11.762, 4.852], [0.0, 0.0, 4.852], [-7.841, 7.841, 4.852], [-7.841, 11.762, 4.852], [-3.921, 3.921, 4.852], [-3.921, 7.841, 4.852], [-0.002, 5.887, 6.218], [-11.716, 13.742, 6.219], [-0.012, 1.968, 6.228], [-7.882, 9.81, 6.26], [-11.811, 9.759, 6.267], [-3.887, 5.87, 6.245], [-7.813, 5.873, 6.288], [-13.682, 13.685, 7.536], [-1.978, 2.108, 7.603], [-5.908, 9.792, 7.634], [-1.925, 5.862, 7.644], [-9.866, 9.744, 7.678], [-5.793, 5.782, 7.695], [-9.84, 13.718, 7.751], [2.028, 3.952, 8.724], [-10.699, 11.705, 8.743], [-5.688, 7.801, 8.98], [-9.982, 7.809, 9.064], [-1.667, 7.733, 9.102], [-13.342, 11.85, 9.086], [-1.875, 4.026, 9.217], [-9.768, 13.435, 10.294], [0.258, 3.802, 10.325], [-7.964, 11.885, 10.511], [-3.527, 7.26, 10.515], [-0.493, 0.576, 10.552], [-7.179, 7.328, 10.861], [-3.022, 2.666, 10.972], [-5.327, 9.32, 11.049], [-11.603, 11.981, 11.08], [-9.517, 7.734, 11.552], [-14.026, 12.186, 11.512], [-1.238, 7.182, 11.599], [-3.123, 5.132, 11.612], [-7.609, 9.709, 11.727], [-12.195, 14.233, 11.767], [-3.149, 9.074, 12.157], [-0.316, 2.429, 12.143], [-11.527, 9.653, 12.213], [1.561, 4.469, 12.198], [-9.534, 11.56, 12.318], [-5.094, 7.028, 12.312], [-0.96, 4.955, 13.174], [-10.039, 14.049, 13.286], [-2.823, 2.948, 13.313], [-7.482, 7.57, 13.452], [-5.476, 9.497, 13.446], [-11.984, 12.042, 13.443], [-4.772, 4.834, 13.773], [1.797, 2.198, 13.799], [-9.344, 9.376, 13.815], [-2.8, 6.803, 13.773], [-7.331, 11.378, 13.873], [-0.122, 0.259, 13.812], [-0.641, 2.698, 14.868], [-3.255, 9.231, 14.936], [1.323, 4.646, 14.907], [-11.754, 9.865, 14.968], [-9.784, 11.829, 14.977], [-5.222, 7.274, 14.979], [-13.649, 11.742, 15.492], [-7.115, 9.158, 15.534], [-0.56, 6.515, 15.41], [-11.663, 13.724, 15.485], [-9.063, 7.195, 15.544], [-2.506, 4.592, 15.415], [-0.409, 0.493, 16.525], [-9.556, 9.641, 16.591], [-2.987, 7.013, 16.54], [1.565, 2.438, 16.536], [-7.583, 11.592, 16.589], [-4.945, 5.036, 16.527], [-2.276, 2.368, 17.06], [-11.433, 11.518, 17.115], [-4.875, 8.896, 17.122], [-0.306, 4.312, 17.059], [-9.464, 13.473, 17.122], [-6.821, 6.916, 17.116], [-2.737, 4.798, 18.149], [-11.92, 13.957, 18.19], [-9.27, 7.42, 18.208], [-0.78, 6.751, 18.153], [-13.877, 11.994, 18.194], [-7.32, 9.371, 18.208], [-0.064, 2.105, 18.702], [-9.204, 11.249, 18.741], [-2.639, 8.626, 18.706], [1.895, 4.064, 18.711], [-11.165, 9.294, 18.736], [-4.602, 6.662, 18.707], [-2.491, 2.586, 19.797], [-11.673, 11.751, 19.814], [-5.08, 9.111, 19.803], [-0.534, 4.536, 19.797], [-9.697, 13.691, 19.817], [-7.039, 7.152, 19.809], [-4.343, 4.453, 20.315], [-13.551, 13.613, 20.356], [-6.967, 10.995, 20.328], [-2.387, 6.408, 20.337], [-15.513, 11.654, 20.353], [-8.93, 9.033, 20.356], [-4.805, 6.919, 21.398], [1.656, 4.284, 21.432], [-11.396, 9.498, 21.423], [-2.841, 8.861, 21.406], [-0.298, 2.334, 21.427], [-9.43, 11.448, 21.431]]}, "structure_relaxed_in_r2scan": {"lattice_angstrom": [[3.921, 3.921, 0.0], [-15.682, 11.762, 0.0], [-2.79, -1.027, 37.929]], "species": ["Ir", "Ir", "Ir", "Ir", "Ir", "Ir", "W", "W", "Ir", "Ir", "W", "Ir", "Ir", "Ir", "W", "W", "W", "Ir", "Ir", "Ir", "Ir", "Ir", "Ir", "Ir", "Si", "Si", "Ir", "Ir", "Ir", "Ir", "Si", "Si", "Si", "Ir", "Ir", "Si", "Ge", "Ge", "Ge", "Ir", "Ge", "Ge", "Ge", "Ge", "Si", "Si", "Si", "Si", "Si", "Si", "Si", "Ge", "Ge", "Ge", "Ge", "Ge", "Ge", "Ge", "Si", "Si", "Si", "Si", "Si", "Si", "Si", "Ge", "Ge", "Ge", "Ge", "Ge", "Ge", "Ge", "Si", "Si", "Si", "Si", "Si", "Si", "Si", "Ge", "Ge", "Ge", "Ge", "Ge", "Ge", "Ge", "Si", "Si", "Si", "Si", "Si", "Si", "Si", "Ge", "Ge", "Ge", "Ge", "Ge", "Ge", "Ge", "Si", "Si", "Si", "Si", "Si", "Si", "Si", "Ge", "Ge", "Ge", "Ge", "Ge", "Ge", "Ge", "Si", "Si", "Si", "Si", "Si", "Si", "Si", "Ge", "Ge", "Ge", "Ge", "Ge", "Ge", "Ge", "Si", "Si", "Si", "Si", "Si", "Si", "Si", "Ge", "Ge", "Ge", "Ge", "Ge", "Ge", "Ge", "Ir", "Si", "Si", "Si", "Si", "Si", "Si", "Si", "Si", "Ir", "Ir", "Ir", "Ir", "Ir", "Ir", "Ir", "Ir", "Ir", "Ir", "Ir", "Ir", "W", "W", "Ir", "W", "Ir", "Ir", "W", "W", "Ir", "Ir", "W", "Ir", "Ir", "Ir", "Ir", "Ir", "Ir", "Ir", "Ir", "Ir", "Ir", "Ir", "Ir", "Ir", "W", "W", "W", "Ir", "Ir", "Ir", "Ir", "Ir", "Ir", "W", "W", "W", "Ir", "Ir", "Ir", "Ir", "Ir", "Ir", "Ir", "Ir", "Ir", "Ir", "Ir", "Ir", "W", "W", "W", "Ir", "Ir", "Ir", "Ir", "Ir", "Ir", "W", "W", "W", "Ir", "Ir", "Ir", "Ir", "Ir", "Ir"], "cartesian_positions_angstrom": [[-10.503, 12.423, -16.053], [-12.452, 10.455, -16.038], [-5.894, 7.843, -16.044], [-1.353, 3.257, -16.035], [-7.843, 5.896, -16.046], [0.63, 5.224, -15.986], [-8.282, 8.288, -15.003], [-1.747, 5.621, -14.941], [-12.927, 12.874, -14.875], [-3.793, 3.751, -14.889], [-10.987, 14.912, -14.823], [-6.355, 10.302, -14.838], [-3.661, 7.657, -14.531], [-10.281, 10.19, -14.497], [-8.291, 12.117, -14.426], [0.891, 2.974, -14.385], [-5.554, 5.662, -14.393], [-1.118, 1.079, -14.394], [-12.694, 10.57, -13.352], [-1.516, 3.511, -13.364], [-10.74, 12.651, -13.366], [-8.03, 6.144, -13.335], [-6.028, 8.046, -13.301], [0.372, 5.565, -13.102], [-9.964, 7.84, -12.84], [-1.381, 7.24, -12.851], [-3.218, 5.649, -12.798], [-8.283, 9.612, -12.748], [-12.661, 14.57, -12.77], [-14.63, 12.609, -12.71], [-10.188, 10.792, -12.053], [-3.911, 7.837, -12.034], [0.538, 3.476, -11.925], [-8.158, 12.206, -11.843], [-5.756, 5.383, -11.83], [-12.494, 12.292, -11.661], [-7.448, 7.784, -11.309], [0.181, 6.192, -10.575], [-3.652, 4.808, -10.53], [-4.122, 9.603, -10.423], [0.168, 1.694, -10.386], [-11.885, 14.311, -10.357], [-11.758, 10.132, -10.261], [-7.875, 10.294, -10.232], [-6.102, 5.713, -9.202], [-1.854, 5.757, -9.153], [-1.875, 1.876, -9.095], [-9.891, 13.861, -9.05], [-5.853, 9.835, -8.975], [1.986, 2.0, -8.887], [-9.809, 9.865, -8.886], [-5.886, 7.739, -7.738], [-1.976, 7.738, -7.713], [-1.864, 3.855, -7.678], [-9.823, 11.869, -7.607], [-9.806, 7.855, -7.556], [1.938, 3.958, -7.569], [-13.701, 11.8, -7.548], [-7.854, 11.789, -6.22], [-3.935, 7.816, -6.286], [-7.804, 7.827, -6.245], [0.0, 3.922, -6.202], [-3.897, 3.901, -6.309], [-11.75, 11.771, -6.199], [-0.006, 0.01, -6.218], [-11.762, 9.802, -4.852], [-7.841, 5.881, -4.852], [-7.841, 9.802, -4.852], [0.0, 5.881, -4.852], [-3.921, 5.881, -4.852], [-11.762, 13.722, -4.852], [0.0, 1.96, -4.852], [-5.881, 9.802, -3.465], [-1.96, 5.881, -3.465], [-5.881, 5.881, -3.465], [1.96, 1.96, -3.465], [-1.96, 1.96, -3.465], [-9.802, 9.802, -3.465], [-9.802, 13.722, -3.465], [-9.802, 7.841, -2.079], [-1.96, 7.841, -2.079], [-5.881, 7.841, -2.079], [1.96, 3.921, -2.079], [-1.96, 3.921, -2.079], [-9.802, 11.762, -2.079], [-13.722, 11.762, -2.079], [-3.921, 7.841, -0.693], [0.0, 3.921, -0.693], [-3.921, 3.921, -0.693], [-11.762, 11.762, -0.693], [0.0, 0.0, -0.693], [-7.841, 7.841, -0.693], [-7.841, 11.762, -0.693], [-7.841, 5.881, 0.693], [0.0, 5.881, 0.693], [-3.921, 5.881, 0.693], [-11.762, 13.722, 0.693], [0.0, 1.96, 0.693], [-7.841, 9.802, 0.693], [-11.762, 9.802, 0.693], [-1.96, 5.881, 2.079], [1.96, 1.96, 2.079], [-1.96, 1.96, 2.079], [-9.802, 9.802, 2.079], [-9.802, 13.722, 2.079], [-5.881, 5.881, 2.079], [-5.881, 9.802, 2.079], [-1.96, 7.841, 3.465], [1.96, 3.921, 3.465], [-1.96, 3.921, 3.465], [-9.802, 11.762, 3.465], [-13.722, 11.762, 3.465], [-5.881, 7.841, 3.465], [-9.802, 7.841, 3.465], [0.0, 3.921, 4.852], [-11.762, 11.762, 4.852], [0.0, 0.0, 4.852], [-7.841, 7.841, 4.852], [-7.841, 11.762, 4.852], [-3.921, 3.921, 4.852], [-3.921, 7.841, 4.852], [-0.012, 5.883, 6.222], [-11.705, 13.739, 6.209], [0.005, 1.969, 6.223], [-7.895, 9.826, 6.22], [-11.788, 9.758, 6.262], [-3.889, 5.875, 6.246], [-7.802, 5.876, 6.304], [-13.662, 13.691, 7.522], [-1.969, 2.085, 7.575], [-5.95, 9.827, 7.58], [-1.934, 5.855, 7.649], [-9.836, 9.753, 7.672], [-5.772, 5.819, 7.725], [-9.818, 13.692, 7.733], [2.038, 3.95, 8.714], [-10.711, 11.707, 8.718], [-5.851, 7.896, 8.961], [-10.014, 7.809, 9.026], [-1.717, 7.732, 9.106], [-13.33, 11.826, 9.065], [-1.869, 3.984, 9.208], [-9.789, 13.394, 10.313], [0.26, 3.759, 10.281], [-7.942, 11.892, 10.504], [-3.488, 7.234, 10.545], [-0.488, 0.551, 10.551], [-7.198, 7.274, 10.844], [-3.039, 2.661, 10.958], [-5.324, 9.258, 10.972], [-11.595, 12.001, 11.097], [-9.496, 7.679, 11.512], [-14.007, 12.151, 11.49], [-1.235, 7.188, 11.654], [-3.116, 5.129, 11.69], [-7.605, 9.711, 11.756], [-12.216, 14.255, 11.825], [-3.168, 9.086, 12.163], [-0.269, 2.411, 12.133], [-11.553, 9.685, 12.206], [1.552, 4.507, 12.164], [-9.527, 11.589, 12.337], [-5.085, 7.041, 12.316], [-0.968, 4.956, 13.185], [-10.032, 14.055, 13.23], [-2.829, 2.949, 13.324], [-7.49, 7.568, 13.416], [-5.484, 9.496, 13.432], [-11.991, 12.065, 13.46], [-4.769, 4.84, 13.775], [1.779, 2.206, 13.777], [-9.346, 9.386, 13.799], [-2.818, 6.812, 13.795], [-7.331, 11.39, 13.821], [-0.141, 0.288, 13.843], [-0.649, 2.704, 14.889], [-3.262, 9.218, 14.935], [1.322, 4.657, 14.907], [-11.756, 9.873, 14.982], [-9.772, 11.821, 14.989], [-5.214, 7.27, 14.984], [-13.662, 11.754, 15.465], [-7.118, 9.145, 15.503], [-0.571, 6.514, 15.414], [-11.656, 13.735, 15.472], [-9.06, 7.194, 15.508], [-2.513, 4.592, 15.405], [-0.407, 0.489, 16.512], [-9.557, 9.639, 16.548], [-2.991, 7.005, 16.526], [1.57, 2.432, 16.524], [-7.565, 11.579, 16.558], [-4.947, 5.019, 16.521], [-2.288, 2.37, 17.054], [-11.439, 11.536, 17.096], [-4.899, 8.909, 17.105], [-0.303, 4.309, 17.038], [-9.466, 13.472, 17.088], [-6.832, 6.915, 17.08], [-2.738, 4.789, 18.14], [-11.909, 13.954, 18.168], [-9.279, 7.416, 18.166], [-0.776, 6.75, 18.143], [-13.872, 11.986, 18.167], [-7.326, 9.363, 18.177], [-0.067, 2.106, 18.669], [-9.198, 11.25, 18.692], [-2.649, 8.626, 18.667], [1.892, 4.052, 18.668], [-11.167, 9.292, 18.685], [-4.617, 6.66, 18.663], [-2.489, 2.569, 19.771], [-11.661, 11.736, 19.778], [-5.079, 9.098, 19.762], [-0.52, 4.525, 19.758], [-9.68, 13.671, 19.761], [-7.039, 7.135, 19.758], [-4.344, 4.461, 20.271], [-13.549, 13.623, 20.302], [-6.982, 10.992, 20.267], [-2.395, 6.406, 20.305], [-15.508, 11.658, 20.321], [-8.94, 9.023, 20.315], [-4.807, 6.925, 21.358], [1.673, 4.285, 21.385], [-11.395, 9.496, 21.368], [-2.834, 8.845, 21.351], [-0.293, 2.314, 21.393], [-9.435, 11.44, 21.372]]}}, {"contact_face": "(10-10)", "contact_strains_percent": [0.7, -5.4], "area_angstrom2": 92.2, "formula": "Ge54Ir65Si62W16", "electron_barrier_eV": 1.0, "hole_barrier_eV": 0.04, "interface_energy_J_per_m2": 0.09, "rough_electron_barriers_at_the_semiconductors_upper_and_lower_faces_from_the_field_in_its_middle_eV": [1.12, 0.87], "k_mesh": [6, 2, 1], "largest_force_eV_per_angstrom": 0.021, "relaxation_settled": true, "thickest_mixed_layer_angstrom": 2.5, "contact_atoms": 81, "contact_atoms_over_3.6_angstrom_from_the_semiconductors": 34, "structure_from_the_learned_potential": {"lattice_angstrom": [[3.921, 3.921, 0.0], [-11.762, 11.762, 0.0], [5.793, -5.107, 38.322]], "species": ["W", "Ir", "Ir", "Ir", "Ir", "W", "W", "W", "Ir", "Ir", "Ir", "Ir", "Ir", "Ir", "Ir", "Ir", "Si", "Ir", "Ir", "Ir", "Ir", "Ir", "Si", "Si", "Si", "Si", "Si", "Si", "Ir", "Ir", "Ir", "Ge", "Ge", "Ir", "Ge", "Ge", "Ge", "Ge", "Si", "Si", "Si", "Si", "Si", "Si", "Ge", "Ge", "Ge", "Ge", "Ge", "Ge", "Si", "Si", "Si", "Si", "Si", "Si", "Ge", "Ge", "Ge", "Ge", "Ge", "Ge", "Si", "Si", "Si", "Si", "Si", "Si", "Ge", "Ge", "Ge", "Ge", "Ge", "Ge", "Si", "Si", "Si", "Si", "Si", "Si", "Ge", "Ge", "Ge", "Ge", "Ge", "Ge", "Si", "Si", "Si", "Si", "Si", "Si", "Ge", "Ge", "Ge", "Ge", "Ge", "Ge", "Si", "Si", "Si", "Si", "Si", "Si", "Ge", "Ge", "Ge", "Ge", "Ge", "Ge", "Si", "Si", "Si", "Si", "Si", "Si", "Ge", "Ge", "Ge", "Ge", "Ge", "Ge", "Si", "Si", "Si", "Si", "Si", "Si", "Ge", "Ge", "Ir", "Ge", "Ir", "Ge", "Ir", "Ir", "Ge", "Ge", "Ir", "Si", "Si", "Si", "Si", "Si", "Ir", "Ir", "Ir", "Si", "Si", "Ir", "Ir", "Ir", "Ir", "Ir", "Ir", "Ir", "Ir", "W", "W", "Ir", "Ir", "W", "W", "Ir", "Ir", "Ir", "Ir", "Ir", "Ir", "W", "W", "W", "W", "Ir", "Ir", "Ir", "Ir", "Ir", "Ir", "Ir", "Ir", "Ir", "Ir", "Ir", "Ir", "Ir", "Ir", "Ir", "Ir", "W", "W", "W", "W", "Ir", "Ir", "Ir", "Ir"], "cartesian_positions_angstrom": [[-3.588, 10.524, -15.447], [-5.492, 8.617, -15.427], [-8.354, 11.395, -15.299], [-2.575, 5.677, -15.274], [0.443, 2.647, -15.226], [-6.449, 13.328, -15.281], [2.415, 4.608, -15.223], [-0.581, 7.666, -15.237], [-2.034, 3.206, -14.521], [-0.071, 5.159, -14.531], [-3.057, 8.152, -14.503], [-8.842, 13.855, -14.429], [-10.807, 11.848, -14.405], [-7.961, 8.91, -14.419], [-5.065, 6.248, -14.401], [-5.981, 10.908, -14.209], [-6.001, 8.641, -12.84], [-1.48, 6.627, -12.772], [1.439, 3.718, -12.748], [-3.571, 10.622, -12.762], [-0.511, 1.788, -12.705], [-3.443, 4.772, -12.717], [0.991, 6.152, -12.448], [-1.074, 4.154, -12.421], [-1.912, 8.949, -12.466], [-9.964, 12.956, -12.39], [-5.221, 12.307, -12.374], [-8.036, 15.055, -12.334], [-7.644, 12.336, -12.254], [-3.964, 7.743, -12.031], [-9.738, 10.522, -11.57], [-7.208, 10.179, -11.196], [-0.418, 7.573, -10.624], [-0.04, 5.187, -10.534], [-3.904, 9.621, -10.423], [-0.188, 2.591, -10.265], [-3.854, 6.15, -10.217], [-7.869, 13.494, -10.14], [-9.644, 9.951, -9.212], [-5.918, 9.868, -9.116], [1.761, 5.753, -9.04], [1.824, 2.045, -9.004], [-1.814, 5.715, -8.99], [-1.977, 9.758, -8.964], [-5.804, 11.851, -7.761], [-9.79, 11.804, -7.667], [-5.922, 7.888, -7.676], [-1.938, 7.764, -7.608], [-2.044, 3.792, -7.587], [2.003, 3.914, -7.557], [-7.846, 7.854, -6.254], [-7.792, 11.792, -6.306], [-0.027, 7.838, -6.193], [-3.939, 7.838, -6.27], [0.045, -0.007, -6.222], [-0.028, 3.902, -6.253], [-7.841, 9.802, -4.852], [-7.841, 13.722, -4.852], [-3.921, 5.881, -4.852], [-3.921, 9.802, -4.852], [0.0, 1.96, -4.852], [0.0, 5.881, -4.852], [-5.881, 5.881, -3.465], [-5.881, 9.802, -3.465], [1.96, 5.881, -3.465], [-1.96, 5.881, -3.465], [-9.802, 9.802, -3.465], [1.96, 1.96, -3.465], [-5.881, 7.841, -2.079], [-5.881, 11.762, -2.079], [-1.96, 3.921, -2.079], [-1.96, 7.841, -2.079], [-9.802, 11.762, -2.079], [1.96, 3.921, -2.079], [0.0, 7.841, -0.693], [-3.921, 7.841, -0.693], [0.0, 0.0, -0.693], [0.0, 3.921, -0.693], [-3.921, 11.762, -0.693], [-7.841, 11.762, -0.693], [-3.921, 5.881, 0.693], [-3.921, 9.802, 0.693], [0.0, 1.96, 0.693], [0.0, 5.881, 0.693], [-7.841, 9.802, 0.693], [-7.841, 13.722, 0.693], [1.96, 5.881, 2.079], [-1.96, 5.881, 2.079], [-9.802, 9.802, 2.079], [1.96, 1.96, 2.079], [-5.881, 5.881, 2.079], [-5.881, 9.802, 2.079], [-1.96, 3.921, 3.465], [-1.96, 7.841, 3.465], [-9.802, 11.762, 3.465], [1.96, 3.921, 3.465], [-5.881, 7.841, 3.465], [-5.881, 11.762, 3.465], [0.0, 0.0, 4.852], [0.0, 3.921, 4.852], [-3.921, 11.762, 4.852], [-7.841, 11.762, 4.852], [0.0, 7.841, 4.852], [-3.921, 7.841, 4.852], [0.02, 1.957, 6.226], [-0.026, 5.878, 6.273], [-7.814, 9.808, 6.213], [-7.892, 13.724, 6.238], [-3.886, 5.875, 6.263], [-3.921, 9.796, 6.271], [-9.802, 9.828, 7.523], [-1.937, 1.955, 7.591], [-1.925, 9.744, 7.645], [1.926, 1.942, 7.693], [-5.902, 9.854, 7.674], [-1.97, 5.85, 7.755], [-5.952, 7.813, 8.956], [1.969, 3.968, 9.008], [-5.967, 11.906, 8.996], [-9.808, 11.664, 9.015], [-1.899, 3.807, 9.098], [-1.889, 7.847, 9.163], [-4.018, 8.147, 10.344], [-4.008, 11.849, 10.381], [-7.871, 15.425, 10.417], [0.075, 3.959, 10.534], [-7.907, 12.019, 10.477], [0.134, 7.395, 10.598], [0.822, 1.778, 11.449], [-7.142, 9.962, 11.566], [-4.53, 10.016, 11.768], [-2.095, 9.874, 11.867], [-8.485, 13.751, 12.015], [-3.509, 6.728, 12.229], [-0.14, 5.55, 12.311], [-2.965, 4.373, 12.647], [-6.344, 13.834, 13.291], [1.642, 6.262, 13.813], [1.069, 1.266, 13.883], [-1.047, 7.751, 13.483], [0.424, 3.566, 13.594], [-8.434, 12.098, 13.711], [-3.773, 11.335, 13.62], [-5.627, 9.326, 13.733], [-3.128, 8.706, 13.926], [-7.958, 9.804, 14.047], [-5.268, 6.953, 14.074], [3.24, 3.482, 14.028], [-1.496, 5.372, 14.277], [-3.584, 5.282, 15.61], [-7.488, 13.333, 15.576], [-0.628, 2.518, 15.61], [1.429, 4.441, 15.586], [-9.469, 11.312, 15.764], [-4.589, 10.322, 15.695], [-1.642, 7.339, 15.74], [-6.607, 8.377, 15.874], [-2.14, 9.811, 16.501], [-5.135, 12.755, 16.572], [-4.125, 7.801, 16.528], [-7.018, 10.86, 16.555], [3.814, 3.992, 16.546], [0.845, 6.852, 16.59], [-1.095, 4.912, 16.586], [1.822, 1.999, 16.585], [-3.61, 11.274, 18.2], [-6.517, 14.242, 18.208], [2.312, 5.416, 18.165], [-0.677, 8.353, 18.129], [-5.558, 9.337, 18.176], [-8.464, 12.283, 18.154], [0.357, 3.456, 18.107], [-2.657, 6.372, 18.118], [-6.04, 11.781, 19.013], [2.803, 2.964, 18.965], [-0.177, 5.905, 18.936], [-3.128, 8.82, 18.97], [-7.996, 9.817, 18.992], [0.851, 1.017, 18.972], [-2.128, 3.947, 18.945], [-5.079, 6.878, 18.975], [-6.514, 8.354, 20.649], [-9.445, 11.313, 20.619], [-0.635, 2.492, 20.55], [-3.597, 5.427, 20.598], [-4.566, 10.3, 20.645], [-7.501, 13.264, 20.626], [1.307, 4.438, 20.529], [-1.644, 7.374, 20.585], [-7.003, 10.816, 21.438], [1.812, 2.004, 21.399], [-1.143, 4.942, 21.384], [-4.075, 7.848, 21.466], [-5.046, 12.775, 21.44], [3.775, 3.967, 21.391], [0.81, 6.892, 21.301], [-2.118, 9.806, 21.43]]}, "structure_relaxed_in_r2scan": {"lattice_angstrom": [[3.921, 3.921, 0.0], [-11.762, 11.762, 0.0], [5.788, -5.045, 38.278]], "species": ["W", "Ir", "Ir", "Ir", "Ir", "W", "W", "W", "Ir", "Ir", "Ir", "Ir", "Ir", "Ir", "Ir", "Ir", "Si", "Ir", "Ir", "Ir", "Ir", "Ir", "Si", "Si", "Si", "Si", "Si", "Si", "Ir", "Ir", "Ir", "Ge", "Ge", "Ir", "Ge", "Ge", "Ge", "Ge", "Si", "Si", "Si", "Si", "Si", "Si", "Ge", "Ge", "Ge", "Ge", "Ge", "Ge", "Si", "Si", "Si", "Si", "Si", "Si", "Ge", "Ge", "Ge", "Ge", "Ge", "Ge", "Si", "Si", "Si", "Si", "Si", "Si", "Ge", "Ge", "Ge", "Ge", "Ge", "Ge", "Si", "Si", "Si", "Si", "Si", "Si", "Ge", "Ge", "Ge", "Ge", "Ge", "Ge", "Si", "Si", "Si", "Si", "Si", "Si", "Ge", "Ge", "Ge", "Ge", "Ge", "Ge", "Si", "Si", "Si", "Si", "Si", "Si", "Ge", "Ge", "Ge", "Ge", "Ge", "Ge", "Si", "Si", "Si", "Si", "Si", "Si", "Ge", "Ge", "Ge", "Ge", "Ge", "Ge", "Si", "Si", "Si", "Si", "Si", "Si", "Ge", "Ge", "Ir", "Ge", "Ir", "Ge", "Ir", "Ir", "Ge", "Ge", "Ir", "Si", "Si", "Si", "Si", "Si", "Ir", "Ir", "Ir", "Si", "Si", "Ir", "Ir", "Ir", "Ir", "Ir", "Ir", "Ir", "Ir", "W", "W", "Ir", "Ir", "W", "W", "Ir", "Ir", "Ir", "Ir", "Ir", "Ir", "W", "W", "W", "W", "Ir", "Ir", "Ir", "Ir", "Ir", "Ir", "Ir", "Ir", "Ir", "Ir", "Ir", "Ir", "Ir", "Ir", "Ir", "Ir", "W", "W", "W", "W", "Ir", "Ir", "Ir", "Ir"], "cartesian_positions_angstrom": [[-3.585, 10.454, -15.396], [-5.484, 8.565, -15.421], [-8.298, 11.344, -15.227], [-2.597, 5.629, -15.233], [0.463, 2.601, -15.198], [-6.416, 13.313, -15.218], [2.412, 4.565, -15.182], [-0.58, 7.607, -15.189], [-2.01, 3.166, -14.531], [-0.09, 5.084, -14.534], [-3.056, 8.081, -14.492], [-8.829, 13.817, -14.419], [-10.796, 11.835, -14.408], [-7.932, 8.875, -14.42], [-5.086, 6.201, -14.372], [-5.925, 10.861, -14.182], [-6.06, 8.793, -12.686], [-1.469, 6.579, -12.787], [1.466, 3.661, -12.76], [-3.496, 10.688, -12.729], [-0.516, 1.753, -12.733], [-3.44, 4.666, -12.779], [0.994, 6.085, -12.456], [-1.064, 4.106, -12.392], [-1.923, 8.889, -12.448], [-9.957, 12.87, -12.394], [-5.189, 12.362, -12.37], [-8.008, 15.029, -12.281], [-7.613, 12.342, -12.298], [-4.008, 7.759, -12.025], [-9.72, 10.501, -11.424], [-7.236, 10.241, -11.065], [-0.319, 7.572, -10.59], [-0.068, 5.187, -10.531], [-3.897, 9.65, -10.422], [-0.195, 2.589, -10.256], [-3.874, 6.137, -10.212], [-7.929, 13.541, -10.158], [-9.779, 9.909, -9.09], [-5.895, 9.881, -9.074], [1.76, 5.743, -9.058], [1.787, 2.033, -8.985], [-1.831, 5.698, -8.981], [-2.003, 9.773, -8.953], [-5.802, 11.833, -7.697], [-9.792, 11.81, -7.632], [-5.918, 7.885, -7.656], [-1.95, 7.756, -7.623], [-2.041, 3.775, -7.583], [1.992, 3.918, -7.555], [-7.835, 7.853, -6.232], [-7.799, 11.789, -6.276], [-0.03, 7.838, -6.195], [-3.935, 7.838, -6.264], [0.026, -0.008, -6.21], [-0.028, 3.903, -6.241], [-7.841, 9.802, -4.852], [-7.841, 13.722, -4.852], [-3.921, 5.881, -4.852], [-3.921, 9.802, -4.852], [0.0, 1.96, -4.852], [0.0, 5.881, -4.852], [-5.881, 5.881, -3.465], [-5.881, 9.802, -3.465], [1.96, 5.881, -3.465], [-1.96, 5.881, -3.465], [-9.802, 9.802, -3.465], [1.96, 1.96, -3.465], [-5.881, 7.841, -2.079], [-5.881, 11.762, -2.079], [-1.96, 3.921, -2.079], [-1.96, 7.841, -2.079], [-9.802, 11.762, -2.079], [1.96, 3.921, -2.079], [0.0, 7.841, -0.693], [-3.921, 7.841, -0.693], [0.0, 0.0, -0.693], [0.0, 3.921, -0.693], [-3.921, 11.762, -0.693], [-7.841, 11.762, -0.693], [-3.921, 5.881, 0.693], [-3.921, 9.802, 0.693], [0.0, 1.96, 0.693], [0.0, 5.881, 0.693], [-7.841, 9.802, 0.693], [-7.841, 13.722, 0.693], [1.96, 5.881, 2.079], [-1.96, 5.881, 2.079], [-9.802, 9.802, 2.079], [1.96, 1.96, 2.079], [-5.881, 5.881, 2.079], [-5.881, 9.802, 2.079], [-1.96, 3.921, 3.465], [-1.96, 7.841, 3.465], [-9.802, 11.762, 3.465], [1.96, 3.921, 3.465], [-5.881, 7.841, 3.465], [-5.881, 11.762, 3.465], [0.0, 0.0, 4.852], [0.0, 3.921, 4.852], [-3.921, 11.762, 4.852], [-7.841, 11.762, 4.852], [0.0, 7.841, 4.852], [-3.921, 7.841, 4.852], [0.022, 1.958, 6.223], [-0.022, 5.879, 6.268], [-7.821, 9.807, 6.207], [-7.901, 13.725, 6.228], [-3.887, 5.874, 6.244], [-3.919, 9.799, 6.256], [-9.815, 9.832, 7.501], [-1.933, 1.947, 7.578], [-1.918, 9.752, 7.616], [1.923, 1.947, 7.684], [-5.895, 9.864, 7.641], [-1.975, 5.851, 7.72], [-5.964, 7.826, 8.922], [1.959, 3.966, 9.011], [-5.977, 11.911, 8.966], [-9.833, 11.664, 9.004], [-1.915, 3.816, 9.073], [-1.929, 7.842, 9.128], [-4.032, 8.157, 10.336], [-4.0, 11.85, 10.335], [-7.884, 15.434, 10.435], [0.048, 3.973, 10.518], [-7.916, 12.001, 10.423], [0.103, 7.367, 10.53], [0.797, 1.795, 11.454], [-7.153, 9.948, 11.557], [-4.475, 10.046, 11.777], [-2.051, 9.963, 11.91], [-8.494, 13.707, 12.015], [-3.493, 6.762, 12.248], [-0.24, 5.603, 12.293], [-3.016, 4.364, 12.615], [-6.334, 13.6, 13.251], [1.611, 6.289, 13.801], [1.05, 1.307, 13.919], [-1.055, 7.743, 13.528], [0.34, 3.594, 13.596], [-8.477, 12.091, 13.74], [-3.706, 11.323, 13.67], [-5.63, 9.319, 13.718], [-3.112, 8.727, 13.93], [-7.973, 9.808, 14.063], [-5.251, 6.966, 14.148], [3.272, 3.439, 14.0], [-1.547, 5.366, 14.284], [-3.564, 5.307, 15.675], [-7.457, 13.374, 15.548], [-0.638, 2.526, 15.656], [1.437, 4.498, 15.518], [-9.46, 11.336, 15.785], [-4.585, 10.319, 15.693], [-1.62, 7.355, 15.762], [-6.6, 8.397, 15.892], [-2.133, 9.823, 16.496], [-5.119, 12.765, 16.569], [-4.114, 7.82, 16.497], [-7.005, 10.883, 16.528], [3.82, 4.013, 16.498], [0.83, 6.883, 16.59], [-1.08, 4.932, 16.571], [1.838, 2.054, 16.562], [-3.605, 11.273, 18.204], [-6.526, 14.248, 18.176], [2.312, 5.418, 18.135], [-0.687, 8.377, 18.153], [-5.561, 9.346, 18.179], [-8.471, 12.292, 18.142], [0.351, 3.457, 18.115], [-2.647, 6.384, 18.132], [-6.044, 11.792, 18.982], [2.801, 2.974, 18.942], [-0.161, 5.934, 18.935], [-3.135, 8.815, 18.979], [-8.006, 9.822, 18.979], [0.841, 1.015, 18.948], [-2.135, 3.952, 18.939], [-5.072, 6.895, 18.977], [-6.507, 8.368, 20.632], [-9.437, 11.329, 20.594], [-0.638, 2.492, 20.545], [-3.6, 5.441, 20.608], [-4.565, 10.318, 20.633], [-7.509, 13.26, 20.619], [1.315, 4.449, 20.528], [-1.633, 7.394, 20.61], [-7.007, 10.818, 21.409], [1.807, 2.014, 21.371], [-1.144, 4.948, 21.351], [-4.063, 7.858, 21.448], [-5.046, 12.796, 21.4], [3.779, 3.967, 21.373], [0.826, 6.91, 21.308], [-2.121, 9.825, 21.434]]}}, {"contact_face": "(0001)", "contact_strains_percent": [0.7, -3.1], "area_angstrom2": 76.9, "formula": "Ge45Ir56Si51W16", "electron_barrier_eV": 0.9, "hole_barrier_eV": 0.14, "interface_energy_J_per_m2": 0.79, "k_mesh": [6, 2, 1], "largest_force_eV_per_angstrom": 0.092, "relaxation_settled": true, "thickest_mixed_layer_angstrom": 2.8, "contact_atoms": 72, "contact_atoms_over_3.6_angstrom_from_the_semiconductors": 37, "structure_from_the_learned_potential": {"lattice_angstrom": [[3.921, 3.921, 0.0], [-11.762, 7.841, 0.0], [4.717, -4.121, 39.226]], "species": ["Ir", "W", "W", "W", "Ir", "Ir", "Ir", "Ir", "Ir", "Ir", "Ir", "Ir", "Si", "Ir", "Si", "Ir", "W", "Ir", "Ir", "Ir", "Ir", "Ir", "Ir", "Si", "Ge", "Si", "Si", "Ge", "Ir", "Ir", "Ge", "Ge", "Ge", "Si", "Si", "Si", "Si", "Si", "Ge", "Ge", "Ge", "Ge", "Ge", "Si", "Si", "Si", "Si", "Si", "Ge", "Ge", "Ge", "Ge", "Ge", "Si", "Si", "Si", "Si", "Si", "Ge", "Ge", "Ge", "Ge", "Ge", "Si", "Si", "Si", "Si", "Si", "Ge", "Ge", "Ge", "Ge", "Ge", "Si", "Si", "Si", "Si", "Si", "Ge", "Ge", "Ge", "Ge", "Ge", "Si", "Si", "Si", "Si", "Si", "Ge", "Ge", "Ge", "Ge", "Ge", "Si", "Si", "Si", "Si", "Si", "Ge", "Ge", "Ge", "Ge", "Ge", "Si", "Si", "Si", "Si", "Si", "Ge", "Ge", "Ge", "Ge", "Ge", "Ir", "Si", "Ir", "Si", "Si", "Si", "Si", "Ir", "Ir", "W", "Ir", "W", "Ir", "Ir", "Si", "Ir", "Ir", "Ir", "W", "Ir", "Ir", "Ir", "Ir", "Ir", "Ir", "Ir", "Ir", "W", "Ir", "W", "W", "Ir", "Ir", "Ir", "Ir", "Ir", "Ir", "Ir", "Ir", "Ir", "W", "W", "W", "Ir", "Ir", "Ir", "Ir", "Ir", "Ir", "Ir", "Ir", "Ir", "W", "W", "W"], "cartesian_positions_angstrom": [[-6.852, 6.042, -15.471], [-9.473, 6.672, -15.358], [0.954, 4.084, -15.319], [-4.282, 5.415, -15.339], [-1.661, 4.791, -15.346], [-4.91, 7.97, -15.392], [-3.612, 2.834, -15.285], [-0.974, 2.094, -15.328], [-10.121, 9.31, -15.302], [-8.169, 11.282, -15.291], [-7.477, 8.666, -15.342], [-2.295, 7.369, -15.261], [-1.867, 3.272, -13.387], [-7.917, 7.097, -13.267], [-3.615, 8.028, -13.248], [-0.249, 5.199, -13.134], [-8.511, 9.707, -13.165], [-5.903, 9.075, -13.161], [0.544, 2.555, -13.09], [-10.491, 7.821, -13.077], [2.446, 4.568, -13.054], [-5.704, 5.634, -13.065], [-2.946, 5.613, -12.999], [-4.516, 3.61, -12.805], [-4.811, 6.952, -11.127], [3.788, 3.917, -11.228], [-8.934, 7.634, -11.258], [0.787, 4.131, -11.191], [-8.063, 5.472, -10.931], [0.161, 6.392, -10.617], [-3.247, 4.878, -10.555], [-8.032, 9.623, -10.166], [0.03, 2.041, -10.001], [-6.316, 5.817, -9.342], [-1.558, 5.933, -9.123], [-5.768, 9.619, -9.23], [-2.13, 2.192, -8.966], [1.944, 1.967, -8.654], [-5.954, 7.71, -7.746], [-1.984, 7.884, -7.774], [-1.873, 4.081, -7.547], [-9.795, 7.663, -7.609], [1.97, 4.074, -7.544], [0.025, -0.007, -6.222], [-3.954, 7.807, -6.334], [-7.83, 7.818, -6.254], [0.032, 3.933, -6.174], [-3.94, 3.973, -6.298], [0.0, 1.96, -4.852], [-7.841, 5.881, -4.852], [-7.841, 9.802, -4.852], [0.0, 5.881, -4.852], [-3.921, 5.881, -4.852], [-5.881, 9.802, -3.465], [-1.96, 5.881, -3.465], [-5.881, 5.881, -3.465], [1.96, 1.96, -3.465], [-1.96, 1.96, -3.465], [-9.802, 7.841, -2.079], [-5.881, 3.921, -2.079], [-5.881, 7.841, -2.079], [1.96, 3.921, -2.079], [-1.96, 3.921, -2.079], [-3.921, 7.841, -0.693], [0.0, 3.921, -0.693], [-3.921, 3.921, -0.693], [-7.841, 7.841, -0.693], [0.0, 0.0, -0.693], [-7.841, 5.881, 0.693], [0.0, 5.881, 0.693], [-3.921, 5.881, 0.693], [-7.841, 9.802, 0.693], [0.0, 1.96, 0.693], [-1.96, 5.881, 2.079], [1.96, 1.96, 2.079], [-1.96, 1.96, 2.079], [-5.881, 5.881, 2.079], [-5.881, 9.802, 2.079], [-5.881, 3.921, 3.465], [1.96, 3.921, 3.465], [-1.96, 3.921, 3.465], [-5.881, 7.841, 3.465], [-9.802, 7.841, 3.465], [0.0, 3.921, 4.852], [-7.841, 7.841, 4.852], [0.0, 0.0, 4.852], [-3.921, 3.921, 4.852], [-3.921, 7.841, 4.852], [0.077, 5.864, 6.249], [-7.88, 9.819, 6.288], [-0.033, 1.933, 6.269], [-3.908, 5.888, 6.215], [-7.859, 5.892, 6.204], [-5.899, 5.97, 7.558], [-1.912, 5.806, 7.55], [-5.859, 9.908, 7.632], [1.874, 1.922, 7.709], [-1.936, 1.866, 7.769], [-5.827, 3.925, 8.769], [-5.98, 7.942, 8.956], [-1.904, 3.912, 9.053], [-9.771, 7.858, 9.196], [1.841, 3.788, 9.224], [-3.878, 7.8, 10.021], [-3.971, 3.897, 10.24], [-7.862, 11.015, 10.406], [-7.759, 8.527, 10.565], [-0.191, 3.88, 10.856], [-3.646, 5.896, 11.41], [-7.559, 5.404, 11.782], [0.421, 6.111, 11.854], [3.238, 4.248, 12.566], [1.22, 2.624, 12.787], [-7.374, 7.631, 12.755], [-1.767, 5.126, 12.877], [-1.295, 2.724, 12.88], [-9.789, 7.986, 13.027], [-5.735, 9.358, 13.02], [-5.172, 6.51, 13.125], [-2.189, 7.844, 13.165], [2.468, 3.308, 14.954], [-2.797, 4.452, 14.921], [-0.907, 6.531, 14.944], [-8.041, 5.892, 14.97], [0.396, 1.335, 14.971], [-6.702, 10.507, 14.984], [-3.56, 7.148, 14.998], [-2.228, 1.946, 15.021], [-8.674, 8.527, 15.048], [-0.076, 4.085, 15.038], [-5.437, 5.202, 15.066], [-6.127, 7.839, 15.184], [-0.674, 2.36, 17.135], [-9.796, 9.588, 17.184], [-7.824, 11.526, 17.206], [-1.299, 4.976, 17.174], [-3.268, 2.989, 17.189], [-1.962, 7.577, 17.214], [-4.538, 8.266, 17.248], [-6.518, 6.277, 17.259], [-9.12, 6.953, 17.211], [-7.169, 8.947, 17.284], [-3.877, 5.612, 17.235], [1.332, 4.303, 17.271], [-2.154, 1.936, 19.406], [-8.701, 8.475, 19.455], [-3.464, 7.16, 19.459], [2.432, 3.232, 19.46], [-8.031, 5.855, 19.468], [-2.798, 4.539, 19.424], [-0.203, 3.888, 19.414], [-6.727, 10.451, 19.468], [-5.423, 5.194, 19.454], [-0.854, 6.509, 19.425], [0.456, 1.286, 19.436], [-6.077, 7.822, 19.481], [-1.292, 4.984, 21.626], [-7.813, 11.517, 21.711], [-6.51, 6.286, 21.692], [-1.946, 7.607, 21.678], [-0.629, 2.379, 21.634], [-7.173, 8.918, 21.693], [-3.254, 3.033, 21.632], [-9.775, 9.565, 21.68], [-4.557, 8.246, 21.691], [1.324, 4.317, 21.67], [-9.122, 6.944, 21.696], [-3.892, 5.638, 21.665]]}, "structure_relaxed_in_r2scan": {"lattice_angstrom": [[3.921, 3.921, 0.0], [-11.762, 7.841, 0.0], [4.73, -4.156, 39.224]], "species": ["Ir", "W", "W", "W", "Ir", "Ir", "Ir", "Ir", "Ir", "Ir", "Ir", "Ir", "Si", "Ir", "Si", "Ir", "W", "Ir", "Ir", "Ir", "Ir", "Ir", "Ir", "Si", "Ge", "Si", "Si", "Ge", "Ir", "Ir", "Ge", "Ge", "Ge", "Si", "Si", "Si", "Si", "Si", "Ge", "Ge", "Ge", "Ge", "Ge", "Si", "Si", "Si", "Si", "Si", "Ge", "Ge", "Ge", "Ge", "Ge", "Si", "Si", "Si", "Si", "Si", "Ge", "Ge", "Ge", "Ge", "Ge", "Si", "Si", "Si", "Si", "Si", "Ge", "Ge", "Ge", "Ge", "Ge", "Si", "Si", "Si", "Si", "Si", "Ge", "Ge", "Ge", "Ge", "Ge", "Si", "Si", "Si", "Si", "Si", "Ge", "Ge", "Ge", "Ge", "Ge", "Si", "Si", "Si", "Si", "Si", "Ge", "Ge", "Ge", "Ge", "Ge", "Si", "Si", "Si", "Si", "Si", "Ge", "Ge", "Ge", "Ge", "Ge", "Ir", "Si", "Ir", "Si", "Si", "Si", "Si", "Ir", "Ir", "W", "Ir", "W", "Ir", "Ir", "Si", "Ir", "Ir", "Ir", "W", "Ir", "Ir", "Ir", "Ir", "Ir", "Ir", "Ir", "Ir", "W", "Ir", "W", "W", "Ir", "Ir", "Ir", "Ir", "Ir", "Ir", "Ir", "Ir", "Ir", "W", "W", "W", "Ir", "Ir", "Ir", "Ir", "Ir", "Ir", "Ir", "Ir", "Ir", "W", "W", "W"], "cartesian_positions_angstrom": [[-6.871, 6.073, -15.491], [-9.493, 6.718, -15.347], [0.92, 4.136, -15.285], [-4.326, 5.422, -15.324], [-1.676, 4.821, -15.348], [-4.919, 8.008, -15.431], [-3.627, 2.863, -15.372], [-1.012, 2.122, -15.333], [-10.139, 9.352, -15.292], [-8.187, 11.302, -15.306], [-7.493, 8.686, -15.343], [-2.322, 7.4, -15.29], [-1.908, 3.291, -13.38], [-7.923, 7.13, -13.268], [-3.663, 8.069, -13.27], [-0.225, 5.33, -13.138], [-8.522, 9.716, -13.153], [-5.915, 9.138, -13.206], [0.475, 2.61, -13.09], [-10.487, 7.878, -13.072], [2.416, 4.581, -13.054], [-5.716, 5.627, -13.089], [-2.978, 5.491, -12.994], [-4.601, 3.629, -12.579], [-4.724, 6.906, -11.163], [3.765, 3.882, -11.234], [-8.926, 7.645, -11.243], [0.715, 4.137, -11.178], [-8.055, 5.461, -10.965], [0.144, 6.36, -10.541], [-3.312, 4.907, -10.445], [-8.017, 9.62, -10.163], [-0.004, 1.994, -10.012], [-6.333, 5.772, -9.339], [-1.573, 5.919, -9.055], [-5.759, 9.634, -9.243], [-2.138, 2.16, -8.904], [1.941, 1.97, -8.668], [-5.923, 7.704, -7.775], [-1.975, 7.879, -7.742], [-1.863, 4.06, -7.516], [-9.802, 7.65, -7.626], [1.981, 4.059, -7.527], [0.035, -0.011, -6.214], [-3.949, 7.811, -6.312], [-7.825, 7.818, -6.269], [0.048, 3.929, -6.158], [-3.933, 3.967, -6.271], [0.0, 1.96, -4.852], [-7.841, 5.881, -4.852], [-7.841, 9.802, -4.852], [0.0, 5.881, -4.852], [-3.921, 5.881, -4.852], [-5.881, 9.802, -3.465], [-1.96, 5.881, -3.465], [-5.881, 5.881, -3.465], [1.96, 1.96, -3.465], [-1.96, 1.96, -3.465], [-9.802, 7.841, -2.079], [-5.881, 3.921, -2.079], [-5.881, 7.841, -2.079], [1.96, 3.921, -2.079], [-1.96, 3.921, -2.079], [-3.921, 7.841, -0.693], [0.0, 3.921, -0.693], [-3.921, 3.921, -0.693], [-7.841, 7.841, -0.693], [0.0, 0.0, -0.693], [-7.841, 5.881, 0.693], [0.0, 5.881, 0.693], [-3.921, 5.881, 0.693], [-7.841, 9.802, 0.693], [0.0, 1.96, 0.693], [-1.96, 5.881, 2.079], [1.96, 1.96, 2.079], [-1.96, 1.96, 2.079], [-5.881, 5.881, 2.079], [-5.881, 9.802, 2.079], [-5.881, 3.921, 3.465], [1.96, 3.921, 3.465], [-1.96, 3.921, 3.465], [-5.881, 7.841, 3.465], [-9.802, 7.841, 3.465], [0.0, 3.921, 4.852], [-7.841, 7.841, 4.852], [0.0, 0.0, 4.852], [-3.921, 3.921, 4.852], [-3.921, 7.841, 4.852], [0.076, 5.866, 6.241], [-7.866, 9.819, 6.292], [-0.026, 1.934, 6.266], [-3.91, 5.894, 6.208], [-7.857, 5.891, 6.198], [-5.896, 5.967, 7.542], [-1.915, 5.831, 7.528], [-5.845, 9.886, 7.635], [1.889, 1.914, 7.7], [-1.939, 1.878, 7.752], [-5.821, 3.938, 8.758], [-5.994, 7.92, 8.957], [-1.905, 3.944, 9.015], [-9.752, 7.848, 9.199], [1.856, 3.79, 9.214], [-3.873, 7.814, 10.001], [-3.968, 3.924, 10.222], [-7.852, 11.004, 10.428], [-7.748, 8.505, 10.571], [-0.2, 3.904, 10.786], [-3.615, 5.926, 11.422], [-7.572, 5.425, 11.757], [0.479, 6.086, 11.741], [3.15, 4.251, 12.549], [1.224, 2.6, 12.772], [-7.413, 7.618, 12.782], [-1.701, 5.167, 12.859], [-1.269, 2.776, 12.84], [-9.788, 7.995, 13.015], [-5.73, 9.318, 13.022], [-5.128, 6.531, 13.142], [-2.256, 7.844, 13.162], [2.457, 3.263, 14.964], [-2.777, 4.413, 14.902], [-0.91, 6.527, 14.973], [-8.053, 5.875, 15.006], [0.336, 1.305, 14.95], [-6.676, 10.503, 14.967], [-3.54, 7.139, 15.05], [-2.226, 1.961, 14.992], [-8.677, 8.496, 15.071], [-0.068, 4.11, 15.047], [-5.436, 5.204, 15.071], [-6.124, 7.814, 15.181], [-0.688, 2.35, 17.13], [-9.806, 9.592, 17.184], [-7.823, 11.523, 17.203], [-1.306, 4.964, 17.186], [-3.282, 2.98, 17.219], [-1.97, 7.579, 17.233], [-4.542, 8.266, 17.274], [-6.527, 6.277, 17.278], [-9.129, 6.948, 17.21], [-7.175, 8.943, 17.267], [-3.888, 5.604, 17.246], [1.346, 4.317, 17.245], [-2.151, 1.928, 19.42], [-8.695, 8.475, 19.445], [-3.463, 7.155, 19.482], [2.428, 3.233, 19.454], [-8.035, 5.849, 19.482], [-2.804, 4.538, 19.413], [-0.194, 3.892, 19.402], [-6.729, 10.433, 19.464], [-5.427, 5.178, 19.47], [-0.864, 6.498, 19.426], [0.456, 1.285, 19.42], [-6.088, 7.816, 19.475], [-1.311, 4.993, 21.634], [-7.83, 11.532, 21.667], [-6.516, 6.293, 21.69], [-1.957, 7.615, 21.683], [-0.638, 2.383, 21.602], [-7.191, 8.915, 21.678], [-3.262, 3.048, 21.625], [-9.78, 9.562, 21.66], [-4.563, 8.255, 21.681], [1.32, 4.316, 21.66], [-9.123, 6.953, 21.697], [-3.899, 5.637, 21.679]]}}], "notes_on_the_results": {"notes": ["at hole barriers under 0.13 eV the Fermi level is inside r²SCAN's own valence band, whose holes may hold the barrier up", "in all of its cells the two crystals have mixed, so the interface isn't abrupt: the barrier there is that of the mixed layer found, and not of the contact's own crystal and face, and the interface energy includes the heat of that reaction, as far as this thin cell and short search let it go", "the search could add or remove atoms at the chemical potentials given, as if from a reservoir, and the interface energy includes what that gained; had the two crystals been their only source, with pure elements left over, the same cells would give 0.82 J/m², or less if those elements reacted in turn"]}, "run_times": ["structure search with the learned potential PET-MAD, 4 runs (168 to 229 atoms): 902 to 1,347 s each on 16 vCPUs (AMD EPYC).", "r²SCAN relaxation in our DFT code (229 atoms): 468 s on 60 vCPUs (AMD EPYC).", "r²SCAN single point in our DFT code (229 atoms): 940 s on 60 vCPUs (Intel Xeon).", "r²SCAN relaxation in our DFT code, 2 runs (168 to 197 atoms): 446 to 765 s each on 16 vCPUs (AMD EPYC).", "r²SCAN single point in our DFT code (197 atoms): 247 s on 60 vCPUs (Intel Xeon).", "r²SCAN single point in our DFT code (168 atoms): 732 s on 16 vCPUs (Intel Xeon)."]}